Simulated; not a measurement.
{"formula": "V6GeSb", "space_group": "Pm-3", "property": "surface energy and work function", "of": {"face": "(1 1 0)", "termination": "half a plane of GeSb, with 2 V at 0.85 Å beneath it as cut"}, "method": {"name": "r²SCAN on a slab", "program": "dft", "known_error": "In our r²SCAN tests, work functions were 0.2 eV too low on average and up to 0.7 (37 faces of 16 crystals), and five elements' mean surface energies within 21% of measurement; compounds' are untested."}, "notes": ["The surface stress is rough: in our test on one face of a metal, it went from 0.8 to 1.9 N/m with the mesh and the thickness.", "The cut leaves half of one plane on each side, and a face that ends in a whole plane can have very different values.", "The cut breaks 30.4 V–V (2.32 to 2.96 Å), 18.2 V–Ge (2.68 Å) and 18.2 V–Sb (2.72 Å) bonds per nm², for the two new faces together.", "The slab is bare and stoichiometric. A learned potential (PET-OMat) chose its cut and starting positions, from which r²SCAN relaxed it. A reconstruction may have been missed, and no other thickness was tried.", "The values leave out spin–orbit coupling."], "structure": {"cell": {"a": 4.826}, "sites": [["V", "6f", 0.2405, 0, 0.5], ["Ge", "1a", 0, 0, 0], ["Sb", "1b", 0.5, 0.5, 0.5]], "relaxed_in": "r²SCAN", "starting_structure": "a calculated one, made by putting other elements into a structure from the Materials Project or the Crystallography Open Database and relaxing it with the learned potential PET-OMat", "slab": {"atoms": 64, "thickness_A": 13.6, "surface_cell": {"a": 6.82, "b": 9.65, "gamma": 90.0}}}, "values": {"surface_energy_J_per_m2": 2.39, "work_function_eV": 4.4, "tensile_surface_stress_averaged_over_directions_N_per_m": 3.1, "outer_atoms_move_out_from_slab_middle_A": {"Sb": 0.09, "Ge": -0.19}}, "ground_state": {"method": "r²SCAN", "program": "dft", "energy_above_hull_meV_per_atom": 16, "magnetic_order": "none"}, "notes_on_the_results": {"notes": ["Another cut of this face gives 2.36 J/m², as the mean of its two sides.", "Another cut of this face gives 2.38 J/m², as the mean of its two sides."]}, "run_times": {"this_property": ["The learned potential PET-OMat, first guess at the structure, which DFT may not use (8 atoms): 10 s on 4 vCPUs (Intel Xeon).", "The learned potential PET-OMat, screening and relaxations of candidate slabs, 3 runs (at most 112 atoms): from 49 s (1 face) to 2.2 min (9 faces) on 16 vCPUs, summing to 3.9 min.", "r²SCAN relaxation in a fixed cell, 7 runs (cell with vacuum): from 36 s (32 atoms, 36 k-points, 5 steps) to 4.1 min (64 atoms, 24 k-points, 7 steps) on 16 vCPUs (AMD EPYC), summing to 14 min.", "r²SCAN single point, 11 runs: from 18 s (16 atoms, 896 k-points) to 1.8 min (64 atoms, 48 k-points, cell with vacuum) on 16 vCPUs, summing to 11 min.", "r²SCAN single point, 3 runs (8 atoms): from 38 s (1,536 k-points) to 72 s (1,824 k-points) on 4 vCPUs (Intel Xeon), summing to 2.7 min.", "Together these used 7.7 vCPU-hours.", "These runs were for 7 cuts of its faces together."]}}